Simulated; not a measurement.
{"fragment": "CHCHCH", "formula": "C3H3", "face": "Co(0001)", "about": "Part of a network of reactions for the thermal atomic layer deposition of Co on itself. The slab was cut from the crystal at rev-vdW-DF2's lattice (a = 2.478, c = 4.003 Å), and is 6.0 Å thick, with its lowest 50% of atoms held. It's a magnet in rev-vdW-DF2, with up to 1.7 μB on an atom, and the learned potentials that proposed its structures take no spin. In rev-vdW-DF2's tests of this slab with Cl, CO and an adatom, a finer k-mesh than the energies' moved an energy of adsorption by up to 0.02 eV (1.2%), a wider cell (where the site was the same) by 0.01 eV (0.7%), and more held layers by 0.02 eV (0.9%), where the percentages are of those energies' mean size. r²SCAN+rVV10 makes the clean slab a stronger magnet than rev-vdW-DF2 does (1.80 μB an atom against 1.67), and can stand apart on it: counted from CH₄ and H₂, it puts a C atom 0.67 eV higher, against at most 0.13 on the pure metals without spin.", "method": "Plane-wave PAW DFT. rev-vdW-DF2 made the structures and vibrations, from starts that learned potentials proposed, and r²SCAN+rVV10, optB88-vdW and RPBE are single points on those structures. optB88-vdW is close kin to rev-vdW-DF2, so their agreement shows little, and RPBE has no dispersion, so it binds large fragments too weakly. A star marks what is adsorbed. Each fragment is alone in its cell on a clean face, where a film that grows is crowded and rough. Energies are electronic, with no zero-point energy unless they say so. The slab is Co64, with its lowest 32 atoms held, in a cell of 0.85 nm² by 22.5 Å, with a dipole correction. Its k-mesh is 2×2 shifted for structures and 3×3 shifted for energies, which are extrapolated from a Gaussian smearing of 0.2 eV. Each energy had a search for lower electronic states. rev-vdW-DF2's also tested for a magnet, and the other methods have spin only where it found one. Free molecules and solids were relaxed in rev-vdW-DF2 too, in cells and meshes of their own, and each method has one cutoff for them and the slab. Atoms count as bonded within 1.22 times the sum of their covalent radii plus 0.1 Å, and hollows of different stacking aren't told apart. Wavenumbers are with the slab held still, so by the reduced mass the stretch of a bond to one of its atoms is too low, by up to about half where that atom is much the lighter.", "search": "The learned potential PET-MAD relaxed 112 starts, which were made by docking it at random sites. It then tried 64 changes to the lowest. Another learned potential relaxed 144 more starts. DFT relaxed 4 of the proposed structures.", "known_errors": ["Against 9 binding energies of H, O and small molecules on Ru, Rh and Ir, derived from measurements, the mean absolute error was 0.33 eV (29% of the mean size) in rev-vdW-DF2, 0.49 (43%) in r²SCAN+rVV10, 0.33 (29%) in optB88-vdW and 0.29 (25%) in RPBE. In rev-vdW-DF2, all of them were too strong. RPBE's error is mostly that of NH₃ and two alkanes, which it binds too weakly or not at all. In rev-vdW-DF2, 7 differences between them of over 0.2 eV (0.61 on average) were 25% off, and 100% had the right sign. So rev-vdW-DF2 missed our pass mark (0.2 eV and 25%, with differences under 50% off and 85% right in sign). Trends between faces are barely tested. No measured case had a halogen, a precursor or a large ligand, or was on Mo or a compound.", "A random 75 early fragments were searched again, about three times as hard and from another seed. In rev-vdW-DF2 that found a state over 0.1 eV lower (3% of a mean formation energy) in 6 of them, by at most 0.8 eV. The larger ones among them had had about 50 to 65 starts on PET-MAD, where later ones have 112."], "first_starts_that_became_something_else_on_PET-MAD": {"CHCCH* + H*": 8, "CHCHC* + H*": 2}, "formation_energy_eV": {"reaction": "3 CH4(g) → CHCHCH* + 4.5 H2(g)", "rev-vdW-DF2": 2.88, "r²SCAN+rVV10": 3.33, "optB88-vdW": 3.0, "RPBE": 4.21, "range": "1.33 eV, 40% of their mean size (0.45 eV without RPBE)", "signs": "agree"}, "in_rev-vdW-DF2": {"bonded": "C to 3 Co (×2); C to 1 Co", "bonds_to_the_slab_Å": {"C1–Co(s)": [1.93, 2.08, 2.08], "C3–Co(s)": [2.08], "C5–Co(s)": [1.93, 2.08, 2.08]}, "own_bonds_Å": {"C1–H2": 1.12, "C1–C3": 1.43, "C3–H4": 1.1, "C3–C5": 1.43, "C5–H6": 1.12}, "bader_charge_e": -0.82, "bader_charges_e": {"C1": -0.43, "H2": 0.03, "C3": -0.07, "H4": 0.05, "C5": -0.43, "H6": 0.03}, "work_function_eV": {"clean": 5.21, "with_it": 4.64}, "d_band_centre_of_the_bonded_atoms_when_clean_eV": -1.39, "moment_of_the_cell_μB": {"clean": 106.89, "with_it": 104.86}, "largest_move_of_a_slab_atom_Å": 0.12, "wavenumbers_cm-1": "189 233 275 357 401 422 558 665 728 879 988 1034 1151 1217 1322 2751 2766 2987", "poses_and_their_eV_above_it_on_the_structures_mesh": [["C to 3 Co (×2); C to 1 Co", 0.0], ["C to 3 Co (×2); C to 1 Co", 0.04], ["C to 3 Co (×3)", 0.23], ["C to 3 Co (×2); C to 2 Co", 0.32]], "structure_Å": "C1 0.00 0.00 1.45; H2 -0.16 0.94 2.03; C3 0.92 -0.90 2.07; H4 1.44 -0.60 2.98; C5 1.25 -2.14 1.44; H6 1.99 -2.75 2.02; Co(s) -1.16 -0.64 0.05; Co(s) 0.14 1.52 0.03; Co(s) 1.45 -0.59 0.08; Co(s) 0.11 -2.83 0.05; Co(s) 2.63 -2.79 0.03"}, "run_times": ["a search for a fragment's poses with the learned potential PET-MAD (70 atoms): 416 s on 16 vCPUs (AMD EPYC).", "relaxations with a learned potential, and not DFT (70 atoms): 15 s on one shared H100.", "rev-vdW-DF2 relaxation of a slab, 5 runs (64 to 70 atoms): 82 to 261 s each on 16 vCPUs (AMD EPYC, Intel Xeon).", "rev-vdW-DF2 single point on a slab, with a search for lower electronic states, 3 runs (64 to 70 atoms): 138 to 348 s each on 16 vCPUs (AMD EPYC, Intel Xeon).", "r²SCAN+rVV10 single point on a slab, with a search for lower electronic states, 2 runs (64 to 70 atoms): 241 to 978 s each on 16 vCPUs (AMD EPYC, Intel Xeon).", "optB88-vdW single point on a slab, with a search for lower electronic states, 2 runs (64 to 70 atoms): 208 to 277 s each on 16 vCPUs (Intel Xeon).", "RPBE single point on a slab, with a search for lower electronic states, 2 runs (64 to 70 atoms): 124 to 477 s each on 16 vCPUs (AMD EPYC, Intel Xeon).", "rev-vdW-DF2 force constants of an adsorbate by finite differences in the DFT code (70 atoms): 888 s on 16 vCPUs (AMD EPYC)."]}